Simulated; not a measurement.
{"formula": "Pr2H2I3Br", "space_group": "P3m1", "property": "refractive index and optical absorption", "method": {"name": "r²SCAN+rVV10 by independent particles, moved to HSE06's gap, without excitons, local fields, phonons or spin–orbit coupling", "program": "our DFT code", "known_error": "We have no test with 4f electrons held in the core, and in our tests on 54 other crystals with direct gaps over 1.2 eV, it missed the refractive index measured below the gap by 3% on average."}, "notes": ["The onsets share the error of HSE06's gap. In our tests on six semiconductors with 4f electrons in the core, HSE06's gap was narrower than the measured one, mostly an edge of absorption, by 0.35 eV on average and by up to 0.6.", "Coordinates of k are in the reciprocal axes of the conventional cell.", "The remaining notes are on the crystal's structure and ground state.", "Pr is calculated as trivalent, with its 4f electrons held in the core, so their moment and levels are left out. Its PAW file is pslibrary's, regenerated with an added f projector that was set by agreement with VASP.", "The gap in r²SCAN+rVV10 is usually too narrow, but the 4f levels that are left out, above all Pr's and Tb's, can really lie inside a wide gap, and make the real one narrower still.", "With spin–orbit coupling a gap in r²SCAN+rVV10 is usually too narrow, so it needn't be nearer the real one than the gap without.", "The ground state's values with spin–orbit coupling are our DFT code's without it, plus the changes that VASP finds in r²SCAN, since our DFT code can't add it with our PAW files that hold 4f electrons in the core."], "caution": "Some of these results are doubtful; see the notes after them.", "structure": {"cell": {"a": 4.119, "c": 15.178}, "sites": [["Pr", "1a", 0, 0, 0], ["Pr", "1a", 0, 0, 0.4842], ["H", "1b", "1/3", "2/3", 0.4863], ["H", "1c", "2/3", "1/3", 0.9999], ["I", "1b", "1/3", "2/3", 0.1439], ["I", "1b", "1/3", "2/3", 0.8559], ["I", "1c", "2/3", "1/3", 0.6288], ["Br", "1c", "2/3", "1/3", 0.3584]], "relaxed_in": "r²SCAN+rVV10", "starting_structure": "a calculated one from the Open Quantum Materials Database"}, "values": {"refractive_index_at_long_wavelengths": 2.24, "electronic_permittivity": 5.02, "refractive_index_at_589_nm": 2.34, "refractive_index_at_589_nm_by_polarisation": {"across c": 2.36, "along c": 2.3}, "birefringence_at_long_wavelengths": 0.042, "birefringence_at_589_nm": 0.056, "abbe_number": 17, "onset_of_direct_absorption_at_1_per_μm_eV": 4.03, "onset_above_band_gap_eV": 0.19, "onset_of_direct_absorption_at_10_per_μm_eV": 4.11, "direct_absorption_at_589_nm_per_μm": 0, "efficiency_of_an_ideal_solar_cell_0.5_μm_thick_by_direct_absorption_percent": 0.0}, "ground_state": {"method": "r²SCAN+rVV10", "program": "our DFT code", "energy_above_hull_meV_per_atom": 3, "magnetic_order_without_4f_moments": "none"}, "notes_on_the_results": {"notes": ["Every transition is moved up by 0.48 eV, which makes the least direct gap 4.03 eV, as in HSE06. The band gap in HSE06 is 3.84 eV, and without phonons nothing is absorbed between the two.", "The transition across r²SCAN+rVV10's least direct gap, at a point near k = (0.1, 0, 0), is weak: its Kane energy 2|p|²/m is 0.14 eV, as a mean over polarisations (0.19 across c and 0.03 along c). The first transition at that point whose mean Kane energy is 1 eV or more lies 0.20 eV higher. But absorption is strong just above that gap, so the transition across the least direct gap doesn't describe the edge.", "The polarisations' onsets lie close together: their spread, from where one reaches 1 per μm to where all do, is 0.07 eV.", "Up to 11 eV, the mean ε₂, smoothed by 0.1 eV, has peaks of 9.5 at 6.0 eV and 4.2 at 9.3 eV.", "Local fields would lower the index and the absorption most for light polarised perpendicular to its layers. In our tests on four layered semiconductors, that index less the one within the layers was 0.2 to 0.6 too high, so a large birefringence may be half the real one, and a small one many times too small or of the wrong sign. If p, d or f levels of I form a band edge, spin–orbit coupling mixes them, which can brighten a weak or forbidden transition, though not one that parity forbids. The 4f electrons of Pr are held in the core, so every transition from or to them is missing, and the real crystal can absorb light below these onsets.", "Spin–orbit coupling, which is left out, narrows the least direct gap by an estimated 0.16 eV, and may move the onsets by as much.", "The remaining notes are on the crystal's structure and ground state.", "The ground state's band edges weren't searched for again with spin–orbit coupling, so its gap with that may be too wide."]}, "run_times": {"this_property": ["Our DFT code, HSE06 single point with band energies (8 atoms, 36 k-points, bands at 4 k-points): 82 s on 16 vCPUs (Intel Xeon).", "Our DFT code, r²SCAN+rVV10 single point with independent-particle optics (8 atoms, 98 k-points, 92 bands, k·p interpolation between the k-points): 58 s on 4 vCPUs (Intel Xeon).", "Our DFT code, r²SCAN+rVV10 single point with independent-particle optics (8 atoms, 98 k-points, 1 k-point for the optics, 30 empty bands): 39 s on 4 vCPUs (Intel Xeon).", "Together these used 28 vCPU-minutes."]}}